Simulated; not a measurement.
{"formula": "Au4SnSb3", "space_group": "Pm-3m", "property": "Mössbauer parameters", "of": {"nucleus": "119Sn"}, "method": {"name": "r²SCAN", "program": "dft", "known_error": "In our tests its isomer shifts missed 27 measured ones by 0.12 mm/s on average, and its splittings were typically a quarter off, and too large for tin(II)."}, "notes": ["The parameters are for atoms at rest. Velocities are for the γ ray of 23.87 keV.", "The isomer shift is against CaSnO₃ or SnO₂, from the density at the nucleus by a straight line that is fitted to the measured shifts of 27 sites. How well it ranks similar crystals hasn't been tested.", "The values leave out spin–orbit coupling."], "structure": {"cell": {"a": 5.699}, "sites": [["Au", "1a", 0, 0, 0], ["Au", "3c", 0, 0.5, 0.5], ["Sn", "1b", 0.5, 0.5, 0.5], ["Sb", "3d", 0.5, 0, 0]], "relaxed_in": "r²SCAN", "starting_structure": "a calculated one from the Alexandria database"}, "values": {"sites": {"Sn": {"isomer_shift_mm_per_s": 2.51, "quadrupole_splitting_mm_per_s": 0}}}, "ground_state": {"method": "r²SCAN", "program": "dft", "energy_above_hull_meV_per_atom": 25, "magnetic_order": "none"}, "notes_on_the_results": {"notes": ["By Löwdin's projections, Sn's valence shell holds 1.77 s and 2.56 p electrons. These counts move charge from anions to cations, so they compare only between sites with like neighbours, and to about 0.03 electron. In a few test crystals an s electron was worth about +3.6 mm/s of shift, and a p electron −0.4."]}, "run_times": {"this_property": ["r²SCAN single point with electric field gradients, 2 runs (8 atoms): 13 s (11×11×11 k-mesh) and 21 s (2,000 k-points) on 4 vCPUs (AMD EPYC).", "r²SCAN single point (8 atoms, 500 k-points): 13 s on 4 vCPUs (AMD EPYC).", "Together these used 3.1 vCPU-minutes."]}}